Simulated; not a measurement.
{"formula": "NbFeNiRu", "space_group": "Pmmm", "property": "optical response and colour of a metal", "method": {"name": "r²SCAN", "program": "dft", "known_error": "In our tests on 21 metals, its reflectance near 633 nm missed the measured one by 4 percentage points in the median, but by 19 to 28 in copper, TiN and AuAl₂, and in an earlier test by 38 in VN."}, "notes": ["The spectrum is that of independent particles, without local fields or spin–orbit coupling. The free electrons' damping isn't calculated, but taken as 0.1 eV. The transitions between bands are smeared by 0.1 eV, and their lifetimes, which would smooth peaks and dips, are left out.", "A reflectance is a flat surface's at normal incidence, and the colour is that of its mirror reflection in daylight. They and ε are means over polarisations. The film is free-standing and has that mean ε, and the sunlight is AM1.5G. The sphere is far smaller than the wavelength, and a value for a range is a mean over photon energy.", "These are the figures of the magnetic order that is given, and can change much with that order. The plasma energy and colour can be far off if the moments are false.", "The lowest plasmon is taken as the first energy at which ε₁ rises through zero with an ε₂ under 2, or under 5 if that zero is sharp. The strongest peak of energy loss can lie far higher. Over 8 eV ε₁ often grazes zero, so the plasmon can be many eV wide, and another zero could have counted. Its energy hasn't been tested against measurement.", "The remaining notes are on the crystal's structure and ground state.", "r²SCAN puts the magnetic metals Cr, Fe and Co too low in energy beside many of their compounds, so one that has been made can seem unstable, most of all where that element is among its competing phases.", "r²SCAN can give a metal moments that are too large, or that the real one lacks, and can choose the wrong order."], "values": {"unscreened_plasma_energy_of_free_electrons_eV": 4.92, "least_unscreened_plasma_energy_over_polarisations_eV": 4.66, "polarisation_of_plasmon_and_onset": "none, as they are those of the mean ε", "lowest_plasmon_eV": 14.83, "interband_onset_eV": null, "reflectance_percent": {"450 nm": 64, "550 nm": 65, "633 nm": 64, "650 nm": 64}, "permittivity_at_633_nm": {"ε1": 5.9, "ε2": 45}, "interband_ε2": {"0.5 eV": 36, "0.75 eV": 31, "1 eV": 35, "1.25 eV": 39, "1.5 eV": 39, "2 eV": 44, "3 eV": 24, "5 eV": 9.5}, "colour_CIELAB": {"L*": 84, "a*": 0, "b*": 0, "C*": 1}, "sunlight_absorbed_by_an_opaque_piece_percent": 37, "daylight_through_a_10_nm_film_percent": 9, "width_of_hyperbolic_range_eV": 0.0, "absorption_of_a_small_sphere_in_water_um2_per_um3": {"400 to 700 nm": 7.9, "700 to 1350 nm": 2.8}, "mean_interband_ε2_from_800_to_2500_nm": 36}, "structure": {"cell": {"a": 3.628, "b": 3.763, "c": 3.912}, "sites": [["Nb", "1a", 0, 0, 0], ["Fe", "1g", 0, 0.5, 0.5], ["Ni", "1d", 0.5, 0, 0.5], ["Ru", "1f", 0.5, 0.5, 0]], "relaxed_in": "r²SCAN", "starting_structure": "a calculated one from the Alexandria database"}, "ground_state": {"method": "r²SCAN", "program": "dft", "energy_above_hull_meV_per_atom": 70, "magnetic_order": "ferromagnetic"}, "notes_on_the_results": {"notes": ["The free electrons' plasma energy is 4.92 eV (5.1 along a, 4.7 along b and 5.0 along c). The mean ε₁ first rises through zero at 0.76 eV, but with an ε₂ of 37 that is too damped to count as a plasmon. The lowest zero that is sharp, or has little loss, is the plasmon at 14.83 eV.", "Up to 8 eV, the mean ε₂ of the transitions between bands has a local peak of 47 at 1.8 eV. It is already over 1 at 0.3 eV, the lowest energy that is looked at, so no onset is given. A clear window, in which it stays under 1 just above the plasmon, is looked for only where the plasmon lies under 5 eV.", "At 633 nm, depending on the polarisation, it reflects 65% along a, 65% along b and 63% along c, a contrast of 3 points by the unrounded values.", "The absorption of a small sphere of it in water has no strong, clear peak between 0.5 and 5 eV, but rises to 47 μm² per μm³ by 5 eV. The sphere's plasmon needs ε₁ near −3.5 and a small ε₂.", "From 0.69 eV to 0.96 eV, ε₁ is negative for one polarisation and positive for another, and that is the widest of several such stretches. But to count as hyperbolic it has to be larger in size than ε₂ in both, and no such range is 0.05 eV wide. Within that stretch it comes nearest at 0.73 eV, where ε is −7.9 + 32i along a, 7.5 + 32i along b and −8.0 + 49i along c."]}, "run_times": {"this_property": ["r²SCAN single point with independent-particle optics (4 atoms, 3,744 k-points, 1,872-point k-mesh for the optics, 71 bands, k·p interpolation between the k-points, spin-polarised): 62 s on 16 vCPUs (AMD EPYC)."]}}